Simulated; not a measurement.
{"material": "amorphous Hf₀.₈Si₀.₂O₂ on GaAs", "family": "amorphous insulators on silicon, germanium and other cubic channels", "design": {"channel": "GaAs", "host": "Hf", "guest": "Si", "share": 0.2, "nitrogen": 0}, "what": "one periodic stack of amorphous Hf₀.₈Si₀.₂O₂ and GaAs(001), with two interfaces", "formula": "Ga48Hf36As40O102Si9", "method": "A stack is periodic, with two abrupt interfaces on GaAs(001), and has no native oxide, interlayer, hydrogen or fixed charge. Both of the channel's faces end in Ga. The insulator has just enough extra anions to take the electrons of the faces' cut bonds. The insulator was melted and quenched between the faces by the learned potential PET-MAD, with every mass set to 25 u, under restraints that keep the channel whole, its back bonds free of anions, the anions apart and the film unpolarised. Then r²SCAN relaxed it for up to about eight steps at one k-point, with the channel's inner planes held, and lined up the two sides by the potentials at their atoms. The insulator's edges are medians over 6 cells of the glass alone, which PET-MAD quenched and r²SCAN relaxed. They are from PBE0 with 1/ε∞ of exact exchange, in one snapshot of PET-MAD's zero-point and 300 K vibrations. The channel's edges are HSE06's at r²SCAN's lattice, with the valence edge raised as spin–orbit coupling raises r²SCAN's. The code is our DFT code, but for the channel's lattice and spin–orbit shift and the glass's ε∞, which are VASP's.", "check_against_measurements": {"summary": "This method failed its check, against internal photoemission from one group on 12 channels and photoemission from seven groups on silicon. Between channels, a change in the insulator's conduction edge over the channel's valence edge was 0.68 eV off (root mean square), where 0.5 was allowed and predicting no change gives 0.70. A change of insulator was 0.69 eV off for electrons, against 0.64, and 0.87 for holes, against 0.92. Without silica, both were about twice as far off as predicting no change. Against internal photoemission, the conduction edges of insulators other than silica lay 0.5 eV too low on silicon, on average, and 0.5 eV too high on germanium. Barriers for holes were 0.7 eV too high on average, and Al₂O₃'s and HfO₂'s on silicon 0.9 to 2.3 eV too high. Nine of the alloy channels weren't compared, SiGe among them. The channel's gap, which the barrier for electrons subtracts, is unchecked, as are the density, the permittivity and the bonds.", "properties": {}}, "caveats": ["The potential feels no long-range field, and it sets where the ions near the interface end up, and so the interface's dipole. Melting eight pairs again in r²SCAN moved their mean barriers by up to 0.7 eV, and the standard errors leave that out.", "A stack has a gap if r²SCAN gives it over 0.3 eV at its one k-point. The others are averaged in, and the mean is unsound if they are the majority.", "By our own rule, a cell is partly crystallised if its cations' strongest Bragg peak is over half a perfect crystal's. Glassy ones have 0.15 to 0.4 of it, and some lie between.", "The hybrid's gaps of these glasses can miss those of real films by about 2 eV either way. Silica's is 9.9 eV against a measured 8.9 (Afanas'ev and Stesmans, 2000)."], "this_stack": {"electron_barrier_ev": 2.42, "hole_barrier_ev": 2.947, "r2scan_gap_at_one_k_point_ev": 1.808}, "mean_of_all_stacks": {"electron_barrier_ev": 2.361, "hole_barrier_ev": 3.006, "percent_with_a_gap": 90.0}, "partly_crystallised": false, "strongest_bragg_peak_of_the_cations": 0.301, "mean_atom_of_the_channel_faces": {"bonds_to_insulator_anions": 2.062, "bonds_to_insulator_cations": 0.188, "bonds_along_the_face": 0.0, "share_with_under_four_bonds": 0.0}, "largest_force_left_ev_angstrom": 0.05, "quench_ps": 13.8, "structure_from_learned_potential": {"lattice_angstrom": [[11.336, 0.0, 0.0], [0.0, 11.336, 0.0], [0.0, 0.0, 32.212]], "sites_fractional": [["Ga", 0.9995, 0.0158, 0.4331], ["Ga", 0.2169, 0.229, 0.4347], ["Ga", 0.9985, 0.4848, 0.4297], ["Ga", 0.2018, 0.7158, 0.4422], ["Ga", 0.4524, 0.9562, 0.4482], ["Ga", 0.7778, 0.2789, 0.438], ["Ga", 0.516, 0.5087, 0.4429], ["Ga", 0.728, 0.7207, 0.4469], ["As", 0.1264, 0.3677, 0.3883], ["As", 0.3721, 0.1145, 0.4003], ["As", 0.1184, 0.8709, 0.3946], ["As", 0.3676, 0.621, 0.4012], ["As", 0.6278, 0.3798, 0.3963], ["As", 0.8667, 0.131, 0.3926], ["As", 0.6151, 0.8675, 0.4047], ["As", 0.8665, 0.6247, 0.3966], ["Ga", 0.9951, 0.2455, 0.3485], ["Ga", 0.2487, 0.9963, 0.3524], ["Ga", 0.9942, 0.7492, 0.3517], ["Ga", 0.2559, 0.5014, 0.3515], ["Ga", 0.4988, 0.2471, 0.3545], ["Ga", 0.7414, 0.9948, 0.3541], ["Ga", 0.4948, 0.7474, 0.3553], ["Ga", 0.7482, 0.5003, 0.3509], ["As", 0.125, 0.125, 0.3079], ["As", 0.375, 0.375, 0.3079], ["As", 0.125, 0.625, 0.3079], ["As", 0.375, 0.875, 0.3079], ["As", 0.625, 0.125, 0.3079], ["As", 0.875, 0.375, 0.3079], ["As", 0.625, 0.625, 0.3079], ["As", 0.875, 0.875, 0.3079], ["Ga", 0.0, 0.0, 0.2639], ["Ga", 0.25, 0.25, 0.2639], ["Ga", 0.0, 0.5, 0.2639], ["Ga", 0.25, 0.75, 0.2639], ["Ga", 0.5, 0.0, 0.2639], ["Ga", 0.75, 0.25, 0.2639], ["Ga", 0.5, 0.5, 0.2639], ["Ga", 0.75, 0.75, 0.2639], ["As", 0.125, 0.375, 0.22], ["As", 0.375, 0.125, 0.22], ["As", 0.125, 0.875, 0.22], ["As", 0.375, 0.625, 0.22], ["As", 0.625, 0.375, 0.22], ["As", 0.875, 0.125, 0.22], ["As", 0.625, 0.875, 0.22], ["As", 0.875, 0.625, 0.22], ["Ga", 0.0, 0.25, 0.176], ["Ga", 0.25, 0.0, 0.176], ["Ga", 0.0, 0.75, 0.176], ["Ga", 0.25, 0.5, 0.176], ["Ga", 0.5, 0.25, 0.176], ["Ga", 0.75, 0.0, 0.176], ["Ga", 0.5, 0.75, 0.176], ["Ga", 0.75, 0.5, 0.176], ["As", 0.125, 0.125, 0.132], ["As", 0.375, 0.375, 0.132], ["As", 0.125, 0.625, 0.132], ["As", 0.375, 0.875, 0.132], ["As", 0.625, 0.125, 0.132], ["As", 0.875, 0.375, 0.132], ["As", 0.625, 0.625, 0.132], ["As", 0.875, 0.875, 0.132], ["Ga", 0.0063, 0.9974, 0.0876], ["Ga", 0.2492, 0.2512, 0.0861], ["Ga", 0.0051, 0.4969, 0.089], ["Ga", 0.2589, 0.7448, 0.0872], ["Ga", 0.4974, 0.0019, 0.0862], ["Ga", 0.7489, 0.2521, 0.0888], ["Ga", 0.4951, 0.5023, 0.0868], ["Ga", 0.7501, 0.7542, 0.0896], ["As", 0.1272, 0.3802, 0.0413], ["As", 0.3716, 0.1276, 0.0401], ["As", 0.1391, 0.8719, 0.044], ["As", 0.3821, 0.6266, 0.0366], ["As", 0.6211, 0.3768, 0.045], ["As", 0.8864, 0.1371, 0.0466], ["As", 0.6358, 0.8812, 0.0435], ["As", 0.8805, 0.6295, 0.0494], ["Ga", 0.9737, 0.2848, 0.9986], ["Ga", 0.264, 0.9881, 0.9947], ["Ga", 0.0227, 0.7291, 0.0058], ["Ga", 0.2283, 0.5184, 0.994], ["Ga", 0.516, 0.2391, 0.999], ["Ga", 0.75, 0.0309, 0.0045], ["Ga", 0.5538, 0.7264, 0.9995], ["Ga", 0.7585, 0.5023, 0.0084], ["O", 0.7242, 0.7084, 0.5909], ["O", 0.9879, 0.9759, 0.8803], ["O", 0.5723, 0.7902, 0.9441], ["O", 0.8293, 0.0119, 0.9557], ["O", 0.0725, 0.4802, 0.8953], ["Si", 0.959, 0.0319, 0.8358], ["O", 0.6691, 0.4851, 0.5875], ["O", 0.7754, 0.7969, 0.7732], ["O", 0.2105, 0.5181, 0.8311], ["O", 0.7722, 0.8958, 0.649], ["O", 0.0865, 0.971, 0.5349], ["Hf", 0.1189, 0.4088, 0.6009], ["O", 0.3382, 0.4378, 0.5482], ["Hf", 0.5798, 0.6045, 0.6221], ["O", 0.0824, 0.5567, 0.7631], ["O", 0.0987, 0.1313, 0.4591], ["Hf", 0.2608, 0.4922, 0.769], ["O", 0.3298, 0.8539, 0.4655], ["O", 0.4464, 0.4007, 0.4769], ["Hf", 0.0381, 0.655, 0.9144], ["O", 0.0776, 0.0864, 0.8143], ["O", 0.6106, 0.7322, 0.6627], ["O", 0.9226, 0.9094, 0.7127], ["Hf", 0.7642, 0.5188, 0.7567], ["Hf", 0.4866, 0.6785, 0.7647], ["O", 0.7617, 0.2876, 0.9028], ["O", 0.0377, 0.0978, 0.6857], ["O", 0.8275, 0.5154, 0.524], ["O", 0.864, 0.5753, 0.9208], ["O", 0.1968, 0.8919, 0.7479], ["O", 0.0763, 0.3434, 0.6971], ["O", 0.0009, 0.2608, 0.9429], ["O", 0.0739, 0.7076, 0.6903], ["Si", 0.9116, 0.2085, 0.5932], ["O", 0.9123, 0.1526, 0.7498], ["Hf", 0.6639, 0.3393, 0.6255], ["O", 0.8386, 0.8968, 0.569], ["Hf", 0.9566, 0.9593, 0.6518], ["O", 0.195, 0.2356, 0.57], ["O", 0.1829, 0.139, 0.7456], ["O", 0.857, 0.4003, 0.9799], ["Hf", 0.6963, 0.6189, 0.5342], ["Hf", 0.9087, 0.3873, 0.9168], ["O", 0.0454, 0.4366, 0.543], ["O", 0.022, 0.7241, 0.559], ["O", 0.2599, 0.2728, 0.8665], ["O", 0.3961, 0.9203, 0.971], ["O", 0.243, 0.2858, 0.4894], ["Hf", 0.3538, 0.6132, 0.5652], ["Hf", 0.1933, 0.2174, 0.8022], ["O", 0.3381, 0.3094, 0.7078], ["Si", 0.491, 0.5548, 0.8623], ["O", 0.5124, 0.2614, 0.6191], ["O", 0.2568, 0.7676, 0.6514], ["Hf", 0.9363, 0.8576, 0.5202], ["Hf", 0.7658, 0.2762, 0.8371], ["O", 0.7938, 0.2844, 0.5803], ["O", 0.5057, 0.0208, 0.4985], ["O", 0.5547, 0.011, 0.9147], ["Hf", 0.6262, 0.1701, 0.9205], ["O", 0.791, 0.7467, 0.5006], ["O", 0.5948, 0.2123, 0.8546], ["O", 0.6215, 0.6071, 0.4732], ["O", 0.039, 0.531, 0.6397], ["O", 0.3438, 0.3283, 0.7924], ["Hf", 0.2987, 0.9252, 0.623], ["O", 0.1378, 0.0236, 0.9624], ["O", 0.9465, 0.9223, 0.8029], ["Si", 0.522, 0.8308, 0.684], ["O", 0.9279, 0.7715, 0.6305], ["Si", 0.3621, 0.3447, 0.5107], ["Hf", 0.0157, 0.5363, 0.7042], ["Hf", 0.9885, 0.9688, 0.94], ["Hf", 0.7649, 0.7911, 0.713], ["Hf", 0.0259, 0.5049, 0.8233], ["O", 0.7133, 0.3769, 0.7909], ["O", 0.4985, 0.263, 0.9417], ["O", 0.7729, 0.7731, 0.8726], ["Hf", 0.3888, 0.459, 0.6815], ["O", 0.4522, 0.9122, 0.6516], ["O", 0.8817, 0.4151, 0.7256], ["O", 0.4017, 0.8508, 0.8932], ["O", 0.3048, 0.8165, 0.5715], ["O", 0.4551, 0.8433, 0.7879], ["O", 0.1823, 0.5845, 0.585], ["Hf", 0.9156, 0.2555, 0.7003], ["O", 0.6118, 0.886, 0.717], ["O", 0.0102, 0.6757, 0.8524], ["O", 0.906, 0.9592, 0.4734], ["O", 0.1047, 0.5729, 0.4605], ["O", 0.247, 0.819, 0.8387], ["O", 0.6746, 0.6207, 0.9798], ["O", 0.6027, 0.5669, 0.8926], ["Hf", 0.8647, 0.3486, 0.5204], ["Hf", 0.3115, 0.9233, 0.7968], ["Hf", 0.2011, 0.2193, 0.6895], ["O", 0.8507, 0.1232, 0.8367], ["O", 0.9171, 0.3689, 0.4587], ["O", 0.4302, 0.5103, 0.7391], ["Hf", 0.2298, 0.8627, 0.5169], ["O", 0.5264, 0.5923, 0.8169], ["O", 0.2653, 0.3551, 0.635], ["Si", 0.4802, 0.8998, 0.9312], ["O", 0.896, 0.0874, 0.6164], ["O", 0.8652, 0.5854, 0.8015], ["O", 0.1107, 0.911, 0.6258], ["O", 0.0973, 0.3541, 0.7944], ["O", 0.8584, 0.6299, 0.7112], ["Hf", 0.3515, 0.2182, 0.6029], ["O", 0.5744, 0.4633, 0.6627], ["O", 0.6431, 0.6359, 0.7392], ["O", 0.2826, 0.4589, 0.946], ["O", 0.5248, 0.6448, 0.5587], ["O", 0.2831, 0.0454, 0.5122], ["O", 0.9743, 0.7943, 0.9523], ["O", 0.4038, 0.5757, 0.626], ["O", 0.7698, 0.268, 0.6671], ["O", 0.0965, 0.6077, 0.9762], ["O", 0.1962, 0.7294, 0.9109], ["Si", 0.8042, 0.8158, 0.6083], ["O", 0.7375, 0.2672, 0.4921], ["Hf", 0.0257, 0.0213, 0.7474], ["O", 0.0923, 0.7823, 0.4869], ["Hf", 0.2572, 0.4422, 0.887], ["O", 0.9654, 0.1987, 0.5447], ["Hf", 0.0958, 0.602, 0.5239], ["O", 0.4375, 0.4208, 0.8661], ["O", 0.906, 0.3838, 0.8509], ["O", 0.372, 0.6272, 0.8782], ["O", 0.3985, 0.0476, 0.579], ["O", 0.2337, 0.5426, 0.7028], ["Hf", 0.2348, 0.7347, 0.7147], ["Hf", 0.7126, 0.6728, 0.9183], ["O", 0.9961, 0.2929, 0.6209], ["Hf", 0.1265, 0.1424, 0.5224], ["Si", 0.3018, 0.7575, 0.8794], ["Hf", 0.0938, 0.7102, 0.6251], ["O", 0.4222, 0.2263, 0.5349], ["O", 0.42, 0.7531, 0.7084], ["O", 0.3453, 0.0965, 0.8173], ["O", 0.2635, 0.6645, 0.5131], ["Hf", 0.8682, 0.7619, 0.8218], ["O", 0.6485, 0.144, 0.9836], ["O", 0.299, 0.6661, 0.7703], ["Hf", 0.424, 0.2507, 0.8397], ["Si", 0.4145, 0.0797, 0.5296], ["O", 0.2768, 0.1075, 0.6451]]}, "structure_after_r2scan": {"lattice_angstrom": [[11.336, 0.0, 0.0], [0.0, 11.336, 0.0], [0.0, 0.0, 32.212]], "sites_fractional": [["Ga", 0.0006, 0.0151, 0.4329], ["Ga", 0.2182, 0.2278, 0.4343], ["Ga", 0.9993, 0.4819, 0.429], ["Ga", 0.1996, 0.7123, 0.4412], ["Ga", 0.4545, 0.9546, 0.4473], ["Ga", 0.7786, 0.2774, 0.438], ["Ga", 0.5175, 0.5081, 0.4425], ["Ga", 0.7306, 0.7201, 0.4464], ["As", 0.1282, 0.3663, 0.3878], ["As", 0.3731, 0.1138, 0.4002], ["As", 0.1195, 0.8698, 0.3946], ["As", 0.3681, 0.6199, 0.4014], ["As", 0.629, 0.3785, 0.3963], ["As", 0.8667, 0.1298, 0.3926], ["As", 0.6164, 0.8659, 0.4043], ["As", 0.8679, 0.6237, 0.3966], ["Ga", 0.9947, 0.2449, 0.3486], ["Ga", 0.249, 0.9962, 0.3524], ["Ga", 0.9945, 0.7488, 0.3516], ["Ga", 0.2563, 0.5015, 0.3512], ["Ga", 0.4987, 0.2468, 0.3544], ["Ga", 0.7413, 0.9939, 0.3539], ["Ga", 0.4949, 0.7464, 0.3551], ["Ga", 0.7483, 0.5, 0.3509], ["As", 0.125, 0.125, 0.3079], ["As", 0.375, 0.375, 0.3079], ["As", 0.125, 0.625, 0.3079], ["As", 0.375, 0.875, 0.3079], ["As", 0.625, 0.125, 0.3079], ["As", 0.875, 0.375, 0.3079], ["As", 0.625, 0.625, 0.3079], ["As", 0.875, 0.875, 0.3079], ["Ga", 0.0, 0.0, 0.2639], ["Ga", 0.25, 0.25, 0.2639], ["Ga", 0.0, 0.5, 0.2639], ["Ga", 0.25, 0.75, 0.2639], ["Ga", 0.5, 0.0, 0.2639], ["Ga", 0.75, 0.25, 0.2639], ["Ga", 0.5, 0.5, 0.2639], ["Ga", 0.75, 0.75, 0.2639], ["As", 0.125, 0.375, 0.22], ["As", 0.375, 0.125, 0.22], ["As", 0.125, 0.875, 0.22], ["As", 0.375, 0.625, 0.22], ["As", 0.625, 0.375, 0.22], ["As", 0.875, 0.125, 0.22], ["As", 0.625, 0.875, 0.22], ["As", 0.875, 0.625, 0.22], ["Ga", 0.0, 0.25, 0.176], ["Ga", 0.25, 0.0, 0.176], ["Ga", 0.0, 0.75, 0.176], ["Ga", 0.25, 0.5, 0.176], ["Ga", 0.5, 0.25, 0.176], ["Ga", 0.75, 0.0, 0.176], ["Ga", 0.5, 0.75, 0.176], ["Ga", 0.75, 0.5, 0.176], ["As", 0.125, 0.125, 0.132], ["As", 0.375, 0.375, 0.132], ["As", 0.125, 0.625, 0.132], ["As", 0.375, 0.875, 0.132], ["As", 0.625, 0.125, 0.132], ["As", 0.875, 0.375, 0.132], ["As", 0.625, 0.625, 0.132], ["As", 0.875, 0.875, 0.132], ["Ga", 0.0052, 0.9978, 0.0877], ["Ga", 0.2485, 0.2517, 0.0863], ["Ga", 0.0046, 0.4975, 0.0889], ["Ga", 0.2581, 0.7448, 0.087], ["Ga", 0.4967, 0.0019, 0.0863], ["Ga", 0.7482, 0.2527, 0.0891], ["Ga", 0.4938, 0.5031, 0.0868], ["Ga", 0.7491, 0.7553, 0.0895], ["As", 0.1255, 0.3793, 0.0414], ["As", 0.3707, 0.1273, 0.0406], ["As", 0.1364, 0.8718, 0.0441], ["As", 0.3803, 0.6266, 0.0363], ["As", 0.62, 0.3764, 0.0455], ["As", 0.8849, 0.1376, 0.047], ["As", 0.6337, 0.8816, 0.0433], ["As", 0.8795, 0.6305, 0.0494], ["Ga", 0.9713, 0.2837, 0.999], ["Ga", 0.2629, 0.9872, 0.9956], ["Ga", 0.0209, 0.7289, 0.0053], ["Ga", 0.2264, 0.5173, 0.9939], ["Ga", 0.5151, 0.2393, 0.9998], ["Ga", 0.7474, 0.0322, 0.0048], ["Ga", 0.5512, 0.7266, 0.9996], ["Ga", 0.756, 0.5033, 0.0091], ["O", 0.7255, 0.7087, 0.5887], ["O", 0.9847, 0.9778, 0.8799], ["O", 0.5719, 0.792, 0.9444], ["O", 0.8332, 0.0077, 0.958], ["O", 0.0688, 0.4769, 0.8954], ["Si", 0.9582, 0.0279, 0.8345], ["O", 0.6772, 0.4825, 0.5867], ["O", 0.7737, 0.7915, 0.7718], ["O", 0.2062, 0.5142, 0.8309], ["O", 0.775, 0.8924, 0.6482], ["O", 0.092, 0.9682, 0.534], ["Hf", 0.1256, 0.4032, 0.5994], ["O", 0.3373, 0.4344, 0.5481], ["Hf", 0.5833, 0.599, 0.6201], ["O", 0.0858, 0.5372, 0.7633], ["O", 0.0998, 0.131, 0.4586], ["Hf", 0.2666, 0.5012, 0.7697], ["O", 0.3325, 0.8523, 0.4641], ["O", 0.4493, 0.4011, 0.4773], ["Hf", 0.0334, 0.6518, 0.9146], ["O", 0.0807, 0.0719, 0.8121], ["O", 0.6157, 0.726, 0.6608], ["O", 0.9275, 0.903, 0.7112], ["Hf", 0.7695, 0.5107, 0.7537], ["Hf", 0.4943, 0.6847, 0.7629], ["O", 0.7588, 0.2808, 0.9041], ["O", 0.0485, 0.0891, 0.6841], ["O", 0.8313, 0.5131, 0.5225], ["O", 0.8586, 0.5742, 0.9225], ["O", 0.1998, 0.8928, 0.7452], ["O", 0.0867, 0.3371, 0.6967], ["O", 0.999, 0.2611, 0.9433], ["O", 0.0788, 0.7012, 0.6899], ["Si", 0.9148, 0.2061, 0.5928], ["O", 0.9165, 0.148, 0.7455], ["Hf", 0.668, 0.3355, 0.6241], ["O", 0.8493, 0.8961, 0.5701], ["Hf", 0.9608, 0.9549, 0.6503], ["O", 0.1985, 0.2327, 0.5695], ["O", 0.1845, 0.1424, 0.7461], ["O", 0.8541, 0.3992, 0.9814], ["Hf", 0.7004, 0.617, 0.5327], ["Hf", 0.9017, 0.3858, 0.9182], ["O", 0.0483, 0.4316, 0.5422], ["O", 0.0248, 0.7202, 0.5586], ["O", 0.2628, 0.2685, 0.8658], ["O", 0.3956, 0.9184, 0.9725], ["O", 0.2451, 0.2847, 0.4889], ["Hf", 0.356, 0.6126, 0.5646], ["Hf", 0.1844, 0.2158, 0.804], ["O", 0.356, 0.2998, 0.7043], ["Si", 0.4845, 0.5577, 0.8619], ["O", 0.5188, 0.2561, 0.6157], ["O", 0.2593, 0.7644, 0.6497], ["Hf", 0.9409, 0.8563, 0.5197], ["Hf", 0.7634, 0.2754, 0.8372], ["O", 0.7985, 0.283, 0.5797], ["O", 0.509, 0.0156, 0.4979], ["O", 0.5488, 0.0126, 0.9152], ["Hf", 0.6172, 0.1737, 0.9205], ["O", 0.795, 0.7462, 0.5001], ["O", 0.5898, 0.2164, 0.8542], ["O", 0.6244, 0.607, 0.472], ["O", 0.045, 0.5245, 0.6391], ["O", 0.3302, 0.3297, 0.7896], ["Hf", 0.3026, 0.9222, 0.6213], ["O", 0.1376, 0.0213, 0.9626], ["O", 0.9394, 0.9173, 0.8028], ["Si", 0.527, 0.8244, 0.6817], ["O", 0.9284, 0.7629, 0.6306], ["Si", 0.3639, 0.343, 0.5103], ["Hf", 0.0239, 0.5278, 0.7031], ["Hf", 0.9893, 0.9671, 0.9397], ["Hf", 0.7725, 0.7851, 0.7117], ["Hf", 0.0196, 0.4994, 0.8241], ["O", 0.7171, 0.372, 0.7893], ["O", 0.4934, 0.268, 0.9432], ["O", 0.7648, 0.768, 0.8713], ["Hf", 0.3956, 0.4559, 0.6815], ["O", 0.4564, 0.9069, 0.6497], ["O", 0.8879, 0.4084, 0.7218], ["O", 0.3973, 0.8494, 0.8946], ["O", 0.3104, 0.8118, 0.57], ["O", 0.4563, 0.8504, 0.7853], ["O", 0.1847, 0.58, 0.584], ["Hf", 0.9238, 0.2497, 0.6959], ["O", 0.6141, 0.8753, 0.7163], ["O", 0.0027, 0.6734, 0.853], ["O", 0.9083, 0.959, 0.4736], ["O", 0.1051, 0.5707, 0.4597], ["O", 0.2491, 0.8198, 0.8377], ["O", 0.6702, 0.62, 0.9805], ["O", 0.5961, 0.5672, 0.8926], ["Hf", 0.8685, 0.3461, 0.5197], ["Hf", 0.3114, 0.9251, 0.7953], ["Hf", 0.2123, 0.2143, 0.6897], ["O", 0.8564, 0.1271, 0.8345], ["O", 0.919, 0.3652, 0.4578], ["O", 0.4349, 0.5121, 0.7388], ["Hf", 0.2341, 0.8593, 0.5154], ["O", 0.5178, 0.602, 0.8169], ["O", 0.2709, 0.3519, 0.6341], ["Si", 0.4773, 0.8999, 0.9319], ["O", 0.8971, 0.088, 0.6178], ["O", 0.8664, 0.5818, 0.7988], ["O", 0.1133, 0.9049, 0.6241], ["O", 0.0682, 0.3352, 0.8045], ["O", 0.8647, 0.6248, 0.7104], ["Hf", 0.3559, 0.215, 0.6021], ["O", 0.578, 0.4591, 0.6612], ["O", 0.6472, 0.6276, 0.7383], ["O", 0.2793, 0.4579, 0.9456], ["O", 0.5276, 0.6363, 0.5571], ["O", 0.2862, 0.0437, 0.5106], ["O", 0.9714, 0.7927, 0.9519], ["O", 0.4071, 0.5732, 0.625], ["O", 0.7728, 0.2665, 0.6658], ["O", 0.095, 0.6068, 0.9765], ["O", 0.1887, 0.7322, 0.9098], ["Si", 0.8074, 0.8122, 0.6077], ["O", 0.7393, 0.2654, 0.4923], ["Hf", 0.0296, 0.0174, 0.7455], ["O", 0.0939, 0.7794, 0.4866], ["Hf", 0.2535, 0.4382, 0.8869], ["O", 0.9693, 0.1942, 0.5448], ["Hf", 0.0979, 0.5977, 0.5232], ["O", 0.4326, 0.4227, 0.863], ["O", 0.8882, 0.3948, 0.8536], ["O", 0.365, 0.6266, 0.8788], ["O", 0.4001, 0.0433, 0.5775], ["O", 0.2375, 0.5394, 0.7033], ["Hf", 0.2393, 0.7348, 0.7125], ["Hf", 0.7075, 0.6717, 0.9184], ["O", 0.0002, 0.2892, 0.6212], ["Hf", 0.13, 0.14, 0.5216], ["Si", 0.2972, 0.7582, 0.8794], ["Hf", 0.0951, 0.7041, 0.6242], ["O", 0.4242, 0.2236, 0.5337], ["O", 0.4242, 0.7471, 0.7058], ["O", 0.3455, 0.0971, 0.8155], ["O", 0.2656, 0.6605, 0.512], ["Hf", 0.8631, 0.7571, 0.8214], ["O", 0.6459, 0.1442, 0.9834], ["O", 0.3031, 0.6727, 0.7693], ["Hf", 0.4214, 0.2525, 0.8358], ["Si", 0.4173, 0.077, 0.5283], ["O", 0.2832, 0.102, 0.6444]]}, "definitions": "The barrier for holes is the channel's valence edge less the insulator's, and that for electrons is the insulator's conduction edge less the channel's. By our own rule, the glass's valence edge passes over one filled level for every 20 anions, which in oxides usually puts it 0.2 to 0.7 eV under the highest, and with nitrogen can put it further. Its conduction edge passes over up to as many empty levels that are spread over fewer than ten atoms.", "run_times": ["r²SCAN and HSE06 on the channel's crystal in our DFT code (8 atoms): 46 s on 16 vCPUs (Intel Xeon).", "melt, quench and vibrations of the glass with PET-MAD, 6 runs (105 atoms): 2,193 to 2,435 s each on 4 vCPUs (AMD EPYC).", "r²SCAN relaxation of the glass in our DFT code, 6 runs (105 atoms): 224 to 977 s each on 16 vCPUs (AMD EPYC, Intel Xeon).", "levels of the glass in our DFT code, once with HSE06 and twice with dielectric-dependent PBE0, 6 runs (105 atoms): 405 to 776 s each on 16 vCPUs (AMD EPYC, Intel Xeon).", "melt and quench of the insulator on the channel with PET-MAD, 10 runs (235 atoms): 507 to 1,144 s each on 16 vCPUs (AMD EPYC, Intel Xeon).", "r²SCAN relaxation of the stack in our DFT code, 10 runs (235 atoms): 318 to 927 s each on 16 vCPUs (AMD EPYC, Intel Xeon)."]}